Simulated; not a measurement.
{"material": "amorphous C₄₈H₂₇B₂₅ at 2.007 g/cm³", "nominal_atomic_percent": {"B": 25.0, "C": 48.0, "H": 27.0}, "how_its_cells_were_made": "Learned potentials (NEPs) cooled 6 melts of about 123 atoms (starting temperature 3500 to 4000 K) at 7.7 to 540 K/ps, at the stated density. Of several coolings of each, the amorphous one of lowest energy was annealed by the learned potential PET-MAD. The amorphous ones were 6 from NEP89. VASP, in r²SCAN+rVV10 without spin, then relaxed each glass's atoms at 0 K. Springs hindered gas molecules from forming while it was hot. The density is an input. So fast a quench leaves far more dangling bonds than a real film has, and the composition may really crystallise or unmix.", "cell": "Number 5 of 6. One cell's values scatter about the glass's.", "atoms_in_the_cell": {"B": 31, "C": 59, "H": 33}, "structure": {"method": "A learned potential's quench, last relaxed in r²SCAN+rVV10 by our DFT code.", "cubic_cell_side_angstrom": 9.623, "positions_angstrom": {"B": [[0.28, 7.13, 0.6], [0.82, 3.65, 6.8], [4.54, 3.8, 8.66], [1.53, 9.3, 0.93], [1.4, 1.17, 2.49], [3.53, 8.98, 9.25], [3.77, 6.34, 9.13], [6.68, 3.41, 5.38], [2.0, 7.33, 2.22], [2.7, 6.98, 5.47], [0.38, 6.25, 4.39], [9.49, 8.74, 8.07], [1.36, 2.08, 6.43], [9.11, 1.3, 0.75], [6.42, 4.85, 7.16], [6.01, 7.62, 0.65], [8.83, 8.98, 1.99], [7.15, 6.62, 2.77], [5.31, 3.69, 3.2], [0.82, 7.39, 5.85], [3.6, 1.62, 0.59], [6.69, 1.25, 7.14], [0.82, 1.87, 4.74], [6.65, 0.73, 0.82], [3.86, 0.58, 5.07], [5.37, 1.26, 8.78], [7.93, 0.81, 4.07], [2.11, 4.57, 4.99], [6.05, 5.82, 4.14], [5.56, 7.1, 7.86], [7.12, 3.12, 9.04]], "C": [[3.43, 4.91, 8.52], [2.8, 7.59, 9.25], [1.54, 3.19, 5.45], [2.65, 0.47, 0.25], [3.26, 6.39, 4.07], [1.35, 5.8, 5.67], [2.43, 9.61, 4.84], [0.91, 2.48, 7.83], [0.35, 0.35, 1.69], [5.61, 9.12, 0.74], [0.18, 5.58, 0.6], [9.34, 2.82, 0.82], [0.64, 7.99, 4.32], [1.13, 4.77, 1.17], [6.06, 4.19, 8.54], [1.9, 8.36, 5.03], [4.98, 9.38, 8.89], [6.58, 0.89, 4.83], [5.28, 6.55, 9.38], [7.15, 8.02, 3.58], [7.66, 4.06, 6.4], [8.69, 5.44, 4.59], [3.13, 2.98, 2.41], [8.58, 5.0, 0.27], [8.56, 7.95, 0.85], [0.35, 5.12, 6.66], [4.21, 2.31, 8.92], [6.14, 9.43, 6.87], [5.54, 8.6, 7.79], [0.77, 7.07, 3.13], [5.94, 6.22, 6.68], [4.49, 1.92, 5.61], [6.46, 8.01, 4.86], [7.37, 7.0, 1.15], [3.81, 4.23, 2.92], [6.04, 2.01, 5.76], [4.13, 2.06, 1.97], [3.45, 7.24, 2.86], [9.46, 7.79, 6.95], [8.31, 8.83, 9.13], [6.11, 5.3, 9.6], [6.62, 1.88, 1.89], [6.92, 1.6, 8.84], [6.37, 9.22, 5.52], [8.39, 3.63, 0.17], [1.76, 0.88, 3.94], [7.92, 9.1, 3.21], [6.47, 4.28, 4.06], [3.17, 5.02, 3.99], [7.47, 5.9, 0.1], [8.97, 2.0, 4.17], [8.72, 4.88, 5.86], [7.57, 5.27, 3.73], [7.97, 0.65, 9.54], [1.83, 2.61, 2.06], [5.38, 2.39, 2.42], [0.85, 3.42, 1.42], [1.71, 7.75, 0.74], [6.1, 6.73, 5.36]], "H": [[7.88, 1.2, 6.88], [2.08, 5.18, 1.47], [4.02, 4.85, 2.04], [0.8, 9.47, 8.2], [3.8, 8.25, 3.1], [5.86, 4.86, 0.96], [8.05, 3.37, 7.15], [2.41, 4.59, 8.72], [0.66, 1.13, 5.93], [3.45, 7.1, 6.38], [5.71, 6.28, 3.0], [1.6, 2.75, 8.62], [9.47, 8.74, 4.32], [8.49, 2.77, 4.77], [7.29, 1.65, 2.73], [4.48, 9.57, 4.28], [3.43, 5.21, 7.46], [0.16, 5.65, 7.6], [3.45, 2.03, 8.18], [2.22, 7.58, 8.3], [4.84, 9.25, 1.52], [9.1, 2.47, 3.19], [4.14, 6.84, 2.11], [2.08, 0.82, 9.0], [7.64, 6.43, 8.77], [7.16, 2.76, 1.53], [7.46, 8.36, 8.65], [8.51, 7.28, 6.79], [3.96, 2.39, 6.44], [9.44, 7.06, 2.62], [5.93, 0.85, 3.94], [0.04, 1.95, 8.19], [4.18, 2.55, 4.75]]}}, "density": {"method": "It's an input.", "g_per_cm3": 2.01}, "pressure": {"method": "The static pressure at that density, in r²SCAN+rVV10 by our DFT code.", "known_error": "It was within 1.5 GPa of VASP's in 19 films. It depends on the quench, and isn't a prediction of a deposited film's stress.", "gpa": 6.5}, "thermal_conductivity": {"method": "Calculated by the harmonic theory of Allen and Feldman, in r²SCAN+rVV10 without spin, by our plane-wave PAW DFT code. That relaxed the cell's atoms again at its volume, to 0.003 eV/Å, and found its force constants by perturbation theory, at 500 eV and the k-point (¼, ¼, ¼). They were interpolated to 4×4×4 wavevectors. The long-ranged forces of the Born charges are left out in this cell, where the filled and empty levels at that k-point, which may be a defect's, lie within 0.5 eV, and the levels there are smeared by 0.05 eV. A mode's diffusivity sums its couplings to the others by the heat flux, and we gave that sum's delta function a Gaussian's standard deviation of 2.4 meV, which is four spacings of the lower half of the modes. The modes have Bose–Einstein statistics, and the structure is frozen at every temperature. Anharmonicity, the long free paths of sound waves, any electrons' heat and a film's interfaces are left out.", "known_error": "It failed its check, and can read far too low. For 17 films of silicon nitride, silicon and carbon at room temperature, it gave a median 0.7 of the measured value, and 0.4 to 1.0 for eight in ten. It told them apart no better than one constant does. Hydrogenated silicon came out at a third of the measured value, and a bulk diamond-like carbon at under a tenth. Three carbon films read 0.8 to 1.5 at room temperature, and 0.4 to 0.9 at 100 K.", "cautions": ["Some of these results are doubtful; see the notes after them."], "at_300_k_w_per_m_k": 1.27, "along_x_y_and_z_at_300_k_w_per_m_k": [1.12, 1.75, 0.941], "by_temperature_w_per_m_k": {"100 K": 0.379, "150 K": 0.645, "200 K": 0.889, "250 K": 1.1, "300 K": 1.27, "400 K": 1.53, "500 K": 1.69, "600 K": 1.8}, "notes_on_the_results": {"cautions": ["In this cell, halving or doubling the Gaussian changes the value at 100 K by 13%."]}}, "run_times": ["r²SCAN+rVV10 relaxation, perturbation theory and Allen–Feldman sums in our DFT code (123 atoms): 487 s on 16 vCPUs (AMD EPYC)."]}